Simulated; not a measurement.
{"material": "amorphous MgZrO₃ on Ge", "family": "amorphous insulators on silicon, germanium and other cubic channels", "design": {"channel": "Ge", "host": "Mg", "guest": "Zr", "share": 0.5, "nitrogen": 0}, "what": "one periodic stack of amorphous MgZrO₃ and Ge(001), with two interfaces", "formula": "Mg27Zr27Ge88O97", "method": "A stack is periodic, with two abrupt interfaces on Ge(001), and has no native oxide, interlayer, hydrogen or fixed charge. The insulator has just enough extra anions to take the electrons of the faces' cut bonds. The insulator was melted and quenched between the faces by the learned potential PET-MAD, with every mass set to 25 u, under restraints that keep the channel whole, its back bonds free of anions, the anions apart and the film unpolarised. Then r²SCAN relaxed it for up to about eight steps at one k-point, with the channel's inner planes held, and lined up the two sides by the potentials at their atoms. The insulator's edges are medians over 6 cells of the glass alone, which PET-MAD quenched and r²SCAN relaxed. They are from PBE0 with 1/ε∞ of exact exchange, in one snapshot of PET-MAD's zero-point and 300 K vibrations. The channel's edges are HSE06's at r²SCAN's lattice, with the valence edge raised as spin–orbit coupling raises r²SCAN's. The code is our DFT code, but for the channel's lattice and spin–orbit shift and the glass's ε∞, which are VASP's.", "check_against_measurements": {"summary": "This method failed its check, against internal photoemission from one group on 12 channels and photoemission from seven groups on silicon. Between channels, a change in the insulator's conduction edge over the channel's valence edge was 0.68 eV off (root mean square), where 0.5 was allowed and predicting no change gives 0.70. A change of insulator was 0.69 eV off for electrons, against 0.64, and 0.87 for holes, against 0.92. Without silica, both were about twice as far off as predicting no change. Against internal photoemission, the conduction edges of insulators other than silica lay 0.5 eV too low on silicon, on average, and 0.5 eV too high on germanium. Barriers for holes were 0.7 eV too high on average, and Al₂O₃'s and HfO₂'s on silicon 0.9 to 2.3 eV too high. Nine of the alloy channels weren't compared, SiGe among them. The channel's gap, which the barrier for electrons subtracts, is unchecked, as are the density, the permittivity and the bonds.", "properties": {}}, "caveats": ["The potential feels no long-range field, and it sets where the ions near the interface end up, and so the interface's dipole. Melting eight pairs again in r²SCAN moved their mean barriers by up to 0.7 eV, and the standard errors leave that out.", "A stack has a gap if r²SCAN gives it over 0.3 eV at its one k-point. The others are averaged in, and the mean is unsound if they are the majority.", "By our own rule, a cell is partly crystallised if its cations' strongest Bragg peak is over half a perfect crystal's. Glassy ones have 0.15 to 0.4 of it, and some lie between.", "The hybrid's gaps of these glasses can miss those of real films by about 2 eV either way. Silica's is 9.9 eV against a measured 8.9 (Afanas'ev and Stesmans, 2000)."], "this_stack": {"electron_barrier_ev": 2.22, "hole_barrier_ev": 3.125, "r2scan_gap_at_one_k_point_ev": 0.76}, "mean_of_all_stacks": {"electron_barrier_ev": 2.514, "hole_barrier_ev": 2.831, "percent_with_a_gap": 100.0}, "partly_crystallised": false, "strongest_bragg_peak_of_the_cations": 0.279, "mean_atom_of_the_channel_faces": {"bonds_to_insulator_anions": 2.062, "bonds_to_insulator_cations": 0.0, "bonds_along_the_face": 0.0, "share_with_under_four_bonds": 0.0}, "largest_force_left_ev_angstrom": 0.1, "quench_ps": 13.8, "structure_from_learned_potential": {"lattice_angstrom": [[11.361, 0.0, 0.0], [0.0, 11.361, 0.0], [0.0, 0.0, 31.32]], "sites_fractional": [["Ge", 0.9904, 0.0191, 0.446], ["Ge", 0.2159, 0.2074, 0.4649], ["Ge", 0.0445, 0.5308, 0.4479], ["Ge", 0.2518, 0.7372, 0.4516], ["Ge", 0.5301, 0.0331, 0.467], ["Ge", 0.7328, 0.2496, 0.4498], ["Ge", 0.5371, 0.5079, 0.4548], ["Ge", 0.7413, 0.7371, 0.4599], ["Ge", 0.1443, 0.3689, 0.4094], ["Ge", 0.3765, 0.1248, 0.4162], ["Ge", 0.1288, 0.8791, 0.4097], ["Ge", 0.3877, 0.6179, 0.4097], ["Ge", 0.627, 0.3792, 0.4029], ["Ge", 0.8643, 0.1355, 0.4026], ["Ge", 0.6275, 0.8837, 0.4155], ["Ge", 0.8823, 0.6339, 0.411], ["Ge", 0.0043, 0.2587, 0.363], ["Ge", 0.2558, 0.0036, 0.3654], ["Ge", 0.0034, 0.7556, 0.3637], ["Ge", 0.2569, 0.5007, 0.363], ["Ge", 0.4948, 0.2483, 0.3645], ["Ge", 0.745, 0.9974, 0.3631], ["Ge", 0.5044, 0.7555, 0.3662], ["Ge", 0.7583, 0.5065, 0.3632], ["Ge", 0.125, 0.125, 0.3174], ["Ge", 0.375, 0.375, 0.3174], ["Ge", 0.125, 0.625, 0.3174], ["Ge", 0.375, 0.875, 0.3174], ["Ge", 0.625, 0.125, 0.3174], ["Ge", 0.875, 0.375, 0.3174], ["Ge", 0.625, 0.625, 0.3174], ["Ge", 0.875, 0.875, 0.3174], ["Ge", 0.0, 0.0, 0.2721], ["Ge", 0.25, 0.25, 0.2721], ["Ge", 0.0, 0.5, 0.2721], ["Ge", 0.25, 0.75, 0.2721], ["Ge", 0.5, 0.0, 0.2721], ["Ge", 0.75, 0.25, 0.2721], ["Ge", 0.5, 0.5, 0.2721], ["Ge", 0.75, 0.75, 0.2721], ["Ge", 0.125, 0.375, 0.2267], ["Ge", 0.375, 0.125, 0.2267], ["Ge", 0.125, 0.875, 0.2267], ["Ge", 0.375, 0.625, 0.2267], ["Ge", 0.625, 0.375, 0.2267], ["Ge", 0.875, 0.125, 0.2267], ["Ge", 0.625, 0.875, 0.2267], ["Ge", 0.875, 0.625, 0.2267], ["Ge", 0.0, 0.25, 0.1814], ["Ge", 0.25, 0.0, 0.1814], ["Ge", 0.0, 0.75, 0.1814], ["Ge", 0.25, 0.5, 0.1814], ["Ge", 0.5, 0.25, 0.1814], ["Ge", 0.75, 0.0, 0.1814], ["Ge", 0.5, 0.75, 0.1814], ["Ge", 0.75, 0.5, 0.1814], ["Ge", 0.125, 0.125, 0.136], ["Ge", 0.375, 0.375, 0.136], ["Ge", 0.125, 0.625, 0.136], ["Ge", 0.375, 0.875, 0.136], ["Ge", 0.625, 0.125, 0.136], ["Ge", 0.875, 0.375, 0.136], ["Ge", 0.625, 0.625, 0.136], ["Ge", 0.875, 0.875, 0.136], ["Ge", 0.0073, 0.9924, 0.0882], ["Ge", 0.2529, 0.2481, 0.0887], ["Ge", 0.0042, 0.5018, 0.0897], ["Ge", 0.2553, 0.7461, 0.0862], ["Ge", 0.4988, 0.0025, 0.0917], ["Ge", 0.7488, 0.2496, 0.0946], ["Ge", 0.4998, 0.5008, 0.088], ["Ge", 0.7566, 0.747, 0.0881], ["Ge", 0.1302, 0.3768, 0.0446], ["Ge", 0.3803, 0.1242, 0.0429], ["Ge", 0.1347, 0.8718, 0.0372], ["Ge", 0.3848, 0.6224, 0.0366], ["Ge", 0.6301, 0.3692, 0.0478], ["Ge", 0.8773, 0.1312, 0.0524], ["Ge", 0.6282, 0.8823, 0.0485], ["Ge", 0.8924, 0.6296, 0.0401], ["Ge", 0.9799, 0.2655, 0.0062], ["Ge", 0.2824, 0.9858, 0.9932], ["Ge", 0.0453, 0.7212, 0.987], ["Ge", 0.2429, 0.496, 0.9925], ["Ge", 0.5282, 0.2307, 0.9988], ["Ge", 0.7408, 0.0277, 0.0075], ["Ge", 0.4999, 0.7834, 0.9977], ["Ge", 0.7795, 0.4705, 0.0069], ["Zr", 0.9485, 0.7906, 0.878], ["Mg", 0.9035, 0.9497, 0.7041], ["O", 0.0793, 0.8585, 0.8342], ["O", 0.7022, 0.5812, 0.7945], ["O", 0.7508, 0.882, 0.8043], ["O", 0.0427, 0.4436, 0.5794], ["O", 0.559, 0.828, 0.7713], ["Zr", 0.3094, 0.1909, 0.555], ["O", 0.5665, 0.2034, 0.6358], ["O", 0.8152, 0.5363, 0.5711], ["Zr", 0.0009, 0.5063, 0.7094], ["Mg", 0.0349, 0.0333, 0.8347], ["Zr", 0.8567, 0.2407, 0.7646], ["O", 0.1461, 0.4701, 0.6711], ["Zr", 0.5622, 0.8887, 0.8365], ["O", 0.8175, 0.3497, 0.814], ["Mg", 0.0076, 0.8487, 0.6083], ["Zr", 0.5281, 0.5991, 0.6746], ["Mg", 0.9156, 0.0787, 0.9257], ["O", 0.0447, 0.936, 0.6643], ["O", 0.8832, 0.5305, 0.6591], ["O", 0.6378, 0.1249, 0.979], ["O", 0.4966, 0.7779, 0.6835], ["Zr", 0.0506, 0.7264, 0.7834], ["Mg", 0.621, 0.9159, 0.6698], ["O", 0.4031, 0.1858, 0.7766], ["O", 0.6436, 0.6174, 0.4689], ["Zr", 0.4514, 0.3403, 0.63], ["O", 0.1928, 0.0888, 0.5859], ["O", 0.6963, 0.5165, 0.8715], ["O", 0.7957, 0.1816, 0.8932], ["O", 0.7383, 0.0581, 0.6433], ["O", 0.8755, 0.3651, 0.9824], ["Zr", 0.2352, 0.2541, 0.8131], ["O", 0.6639, 0.6213, 0.7177], ["O", 0.0264, 0.7763, 0.9352], ["Mg", 0.3013, 0.4267, 0.705], ["O", 0.0251, 0.8784, 0.7457], ["Zr", 0.408, 0.7635, 0.745], ["O", 0.5269, 0.2574, 0.8637], ["Zr", 0.7152, 0.7115, 0.5728], ["Zr", 0.7316, 0.442, 0.6246], ["O", 0.4847, 0.5196, 0.8941], ["Zr", 0.9235, 0.2801, 0.8625], ["O", 0.9043, 0.6883, 0.822], ["O", 0.7715, 0.3348, 0.495], ["Zr", 0.2162, 0.7334, 0.554], ["O", 0.4838, 0.1974, 0.5608], ["O", 0.5649, 0.4243, 0.5883], ["O", 0.495, 0.2659, 0.9448], ["Zr", 0.7549, 0.7316, 0.7671], ["O", 0.565, 0.0567, 0.713], ["O", 0.5101, 0.4338, 0.5029], ["Zr", 0.3973, 0.3674, 0.899], ["Zr", 0.9043, 0.3795, 0.5395], ["O", 0.7988, 0.2939, 0.6575], ["Mg", 0.6505, 0.4618, 0.7462], ["Zr", 0.8654, 0.1654, 0.6056], ["O", 0.6208, 0.1628, 0.4767], ["Zr", 0.2688, 0.548, 0.7897], ["O", 0.9421, 0.0051, 0.5847], ["O", 0.9524, 0.4487, 0.8788], ["O", 0.2482, 0.086, 0.5061], ["O", 0.2567, 0.3835, 0.7642], ["Mg", 0.1207, 0.0816, 0.6419], ["Mg", 0.3821, 0.8523, 0.6413], ["O", 0.5907, 0.7745, 0.952], ["O", 0.8129, 0.0941, 0.7261], ["O", 0.2586, 0.7766, 0.6779], ["O", 0.3459, 0.8014, 0.5851], ["O", 0.1127, 0.6875, 0.6068], ["O", 0.8163, 0.9737, 0.963], ["O", 0.389, 0.8793, 0.9771], ["O", 0.3209, 0.7871, 0.4987], ["O", 0.1409, 0.6017, 0.9724], ["Mg", 0.7746, 0.0425, 0.8444], ["O", 0.5963, 0.4232, 0.675], ["Mg", 0.7168, 0.8828, 0.9245], ["O", 0.7557, 0.8492, 0.7084], ["O", 0.2636, 0.052, 0.9426], ["O", 0.14, 0.6105, 0.8279], ["O", 0.4141, 0.6517, 0.8029], ["O", 0.9586, 0.3589, 0.7359], ["Mg", 0.1173, 0.3485, 0.6242], ["O", 0.3843, 0.5866, 0.725], ["O", 0.0171, 0.2122, 0.6371], ["O", 0.6829, 0.2845, 0.7462], ["Mg", 0.8347, 0.5212, 0.8365], ["O", 0.3945, 0.9435, 0.8453], ["O", 0.7785, 0.7808, 0.5128], ["O", 0.5528, 0.68, 0.552], ["O", 0.2862, 0.3143, 0.6023], ["O", 0.0142, 0.4582, 0.4963], ["O", 0.6901, 0.5297, 0.9674], ["O", 0.2761, 0.4096, 0.9459], ["O", 0.0676, 0.1445, 0.4703], ["Mg", 0.1147, 0.4702, 0.8615], ["O", 0.2423, 0.0575, 0.6854], ["O", 0.632, 0.9902, 0.885], ["Zr", 0.5567, 0.2426, 0.8014], ["Mg", 0.684, 0.9848, 0.7554], ["Zr", 0.5501, 0.5597, 0.8327], ["Mg", 0.1599, 0.1794, 0.9234], ["Mg", 0.8073, 0.9501, 0.5411], ["O", 0.9715, 0.2164, 0.5496], ["O", 0.6628, 0.6263, 0.6317], ["Zr", 0.5916, 0.0569, 0.588], ["O", 0.287, 0.5667, 0.5509], ["O", 0.9062, 0.6612, 0.736], ["O", 0.8685, 0.7452, 0.6149], ["O", 0.1834, 0.0851, 0.8055], ["O", 0.7373, 0.1042, 0.5575], ["Zr", 0.6814, 0.1906, 0.685], ["O", 0.0352, 0.1441, 0.8839], ["Mg", 0.9633, 0.5919, 0.604], ["O", 0.1436, 0.6366, 0.4754], ["O", 0.0821, 0.3205, 0.827], ["O", 0.2895, 0.2152, 0.8787], ["O", 0.518, 0.9774, 0.5199], ["Mg", 0.6174, 0.3099, 0.5356], ["Zr", 0.1773, 0.9002, 0.711], ["Mg", 0.4609, 0.5362, 0.5517], ["O", 0.8907, 0.9513, 0.8799], ["O", 0.2933, 0.4307, 0.8461], ["O", 0.2326, 0.7802, 0.7695], ["O", 0.5811, 0.7309, 0.8611], ["O", 0.7942, 0.7333, 0.907], ["O", 0.531, 0.4217, 0.7914], ["O", 0.93, 0.9807, 0.496], ["Mg", 0.7989, 0.6893, 0.6729], ["O", 0.3466, 0.9447, 0.7434], ["O", 0.4907, 0.9761, 0.6323], ["Mg", 0.2529, 0.9246, 0.8084], ["O", 0.6401, 0.0868, 0.8046], ["Mg", 0.2298, 0.6171, 0.6474], ["O", 0.6733, 0.8829, 0.5825], ["Mg", 0.4628, 0.8204, 0.5377], ["Zr", 0.0691, 0.0468, 0.5378], ["Zr", 0.3938, 0.1101, 0.7168], ["O", 0.124, 0.5884, 0.7466], ["Mg", 0.1678, 0.4556, 0.5332], ["O", 0.2401, 0.309, 0.5098], ["Mg", 0.3581, 0.0561, 0.8898], ["Zr", 0.6554, 0.6253, 0.9172], ["O", 0.774, 0.3163, 0.58], ["O", 0.905, 0.1312, 0.8117], ["Mg", 0.6299, 0.1723, 0.9104], ["O", 0.101, 0.8726, 0.5497], ["O", 0.384, 0.2762, 0.6889], ["O", 0.3843, 0.5143, 0.6459], ["O", 0.0289, 0.1766, 0.9646]]}, "structure_after_r2scan": {"lattice_angstrom": [[11.361, 0.0, 0.0], [0.0, 11.361, 0.0], [0.0, 0.0, 31.32]], "sites_fractional": [["Ge", 0.984, 0.0148, 0.4445], ["Ge", 0.2072, 0.2011, 0.4637], ["Ge", 0.0354, 0.5243, 0.4474], ["Ge", 0.2412, 0.7339, 0.4503], ["Ge", 0.5229, 0.0264, 0.4652], ["Ge", 0.7239, 0.2434, 0.448], ["Ge", 0.5281, 0.5044, 0.4526], ["Ge", 0.7342, 0.7304, 0.4584], ["Ge", 0.1387, 0.3663, 0.4098], ["Ge", 0.3687, 0.1197, 0.4167], ["Ge", 0.124, 0.8778, 0.4091], ["Ge", 0.3798, 0.617, 0.4093], ["Ge", 0.6215, 0.3761, 0.4018], ["Ge", 0.8594, 0.1317, 0.4019], ["Ge", 0.6245, 0.8802, 0.4152], ["Ge", 0.8767, 0.6296, 0.4107], ["Ge", 0.0013, 0.2561, 0.3626], ["Ge", 0.2523, 0.0007, 0.3642], ["Ge", 0.9996, 0.7519, 0.3632], ["Ge", 0.2523, 0.4965, 0.3625], ["Ge", 0.4901, 0.2438, 0.3638], ["Ge", 0.7415, 0.9939, 0.362], ["Ge", 0.5013, 0.7527, 0.3655], ["Ge", 0.7547, 0.5034, 0.3623], ["Ge", 0.125, 0.125, 0.3174], ["Ge", 0.375, 0.375, 0.3174], ["Ge", 0.125, 0.625, 0.3174], ["Ge", 0.375, 0.875, 0.3174], ["Ge", 0.625, 0.125, 0.3174], ["Ge", 0.875, 0.375, 0.3174], ["Ge", 0.625, 0.625, 0.3174], ["Ge", 0.875, 0.875, 0.3174], ["Ge", 0.0, 0.0, 0.2721], ["Ge", 0.25, 0.25, 0.2721], ["Ge", 0.0, 0.5, 0.2721], ["Ge", 0.25, 0.75, 0.2721], ["Ge", 0.5, 0.0, 0.2721], ["Ge", 0.75, 0.25, 0.2721], ["Ge", 0.5, 0.5, 0.2721], ["Ge", 0.75, 0.75, 0.2721], ["Ge", 0.125, 0.375, 0.2267], ["Ge", 0.375, 0.125, 0.2267], ["Ge", 0.125, 0.875, 0.2267], ["Ge", 0.375, 0.625, 0.2267], ["Ge", 0.625, 0.375, 0.2267], ["Ge", 0.875, 0.125, 0.2267], ["Ge", 0.625, 0.875, 0.2267], ["Ge", 0.875, 0.625, 0.2267], ["Ge", 0.0, 0.25, 0.1814], ["Ge", 0.25, 0.0, 0.1814], ["Ge", 0.0, 0.75, 0.1814], ["Ge", 0.25, 0.5, 0.1814], ["Ge", 0.5, 0.25, 0.1814], ["Ge", 0.75, 0.0, 0.1814], ["Ge", 0.5, 0.75, 0.1814], ["Ge", 0.75, 0.5, 0.1814], ["Ge", 0.125, 0.125, 0.136], ["Ge", 0.375, 0.375, 0.136], ["Ge", 0.125, 0.625, 0.136], ["Ge", 0.375, 0.875, 0.136], ["Ge", 0.625, 0.125, 0.136], ["Ge", 0.875, 0.375, 0.136], ["Ge", 0.625, 0.625, 0.136], ["Ge", 0.875, 0.875, 0.136], ["Ge", 0.005, 0.9929, 0.0889], ["Ge", 0.2511, 0.2488, 0.0896], ["Ge", 0.0024, 0.5026, 0.0899], ["Ge", 0.2533, 0.7463, 0.0864], ["Ge", 0.4974, 0.0029, 0.0919], ["Ge", 0.7468, 0.2499, 0.0948], ["Ge", 0.4986, 0.5004, 0.0886], ["Ge", 0.7555, 0.7473, 0.089], ["Ge", 0.1248, 0.3731, 0.0451], ["Ge", 0.3754, 0.1236, 0.0432], ["Ge", 0.1291, 0.8704, 0.0374], ["Ge", 0.3797, 0.6194, 0.0372], ["Ge", 0.6258, 0.3677, 0.0477], ["Ge", 0.8719, 0.1275, 0.0524], ["Ge", 0.6245, 0.8792, 0.0489], ["Ge", 0.8865, 0.6276, 0.0403], ["Ge", 0.9735, 0.2624, 0.0067], ["Ge", 0.2773, 0.9828, 0.9945], ["Ge", 0.0376, 0.7192, 0.9883], ["Ge", 0.235, 0.4949, 0.994], ["Ge", 0.5226, 0.2287, 0.9993], ["Ge", 0.7338, 0.0248, 0.0076], ["Ge", 0.4925, 0.7803, 0.9995], ["Ge", 0.7747, 0.4688, 0.0073], ["Zr", 0.9362, 0.7825, 0.8784], ["Mg", 0.8885, 0.9395, 0.7039], ["O", 0.0676, 0.848, 0.8343], ["O", 0.6865, 0.5738, 0.7941], ["O", 0.7353, 0.8736, 0.8035], ["O", 0.0286, 0.4326, 0.5794], ["O", 0.5428, 0.8211, 0.771], ["Zr", 0.2962, 0.1787, 0.554], ["O", 0.552, 0.1946, 0.634], ["O", 0.8022, 0.5265, 0.5699], ["Zr", 0.984, 0.4962, 0.7088], ["Mg", 0.0208, 0.0239, 0.8349], ["Zr", 0.839, 0.2303, 0.7638], ["O", 0.1298, 0.4594, 0.6709], ["Zr", 0.5467, 0.8793, 0.8362], ["O", 0.8002, 0.3397, 0.8134], ["Mg", 0.9929, 0.8388, 0.6077], ["Zr", 0.5125, 0.5897, 0.6733], ["Mg", 0.9029, 0.0717, 0.9252], ["O", 0.0302, 0.9249, 0.6638], ["O", 0.867, 0.5206, 0.6584], ["O", 0.6304, 0.1221, 0.9797], ["O", 0.4819, 0.7684, 0.6825], ["Zr", 0.0354, 0.7153, 0.7831], ["Mg", 0.6063, 0.9073, 0.6684], ["O", 0.3885, 0.1777, 0.7767], ["O", 0.6347, 0.6128, 0.4668], ["Zr", 0.4362, 0.3311, 0.629], ["O", 0.179, 0.0781, 0.5855], ["O", 0.6825, 0.5086, 0.8711], ["O", 0.7823, 0.1729, 0.8925], ["O", 0.7235, 0.0484, 0.642], ["O", 0.8718, 0.3642, 0.9833], ["Zr", 0.2223, 0.2451, 0.8134], ["O", 0.6471, 0.6122, 0.7168], ["O", 0.0127, 0.7706, 0.9363], ["Mg", 0.2858, 0.4154, 0.7044], ["O", 0.0099, 0.8682, 0.7456], ["Zr", 0.393, 0.7542, 0.7442], ["O", 0.5115, 0.2473, 0.8637], ["Zr", 0.7017, 0.7026, 0.5712], ["Zr", 0.7164, 0.4322, 0.6232], ["O", 0.4718, 0.5108, 0.8938], ["Zr", 0.9091, 0.2704, 0.8612], ["O", 0.8918, 0.6795, 0.8227], ["O", 0.761, 0.3276, 0.4935], ["Zr", 0.204, 0.724, 0.5534], ["O", 0.4708, 0.1877, 0.5584], ["O", 0.5496, 0.4145, 0.5867], ["O", 0.4849, 0.2612, 0.9456], ["Zr", 0.7389, 0.7235, 0.7661], ["O", 0.5479, 0.0473, 0.7115], ["O", 0.5004, 0.4288, 0.5005], ["Zr", 0.3833, 0.36, 0.8996], ["Zr", 0.8918, 0.371, 0.5385], ["O", 0.7821, 0.2837, 0.6561], ["Mg", 0.6343, 0.4532, 0.7455], ["Zr", 0.8516, 0.1559, 0.6043], ["O", 0.61, 0.158, 0.4744], ["Zr", 0.2549, 0.5386, 0.7885], ["O", 0.9286, 0.9949, 0.5834], ["O", 0.9385, 0.4383, 0.8775], ["O", 0.2336, 0.0763, 0.5052], ["O", 0.2424, 0.3737, 0.7638], ["Mg", 0.106, 0.0705, 0.6414], ["Mg", 0.3681, 0.8433, 0.6405], ["O", 0.5793, 0.7651, 0.9531], ["O", 0.7962, 0.0839, 0.7254], ["O", 0.2445, 0.7675, 0.6777], ["O", 0.3344, 0.7906, 0.5842], ["O", 0.0989, 0.6773, 0.6061], ["O", 0.803, 0.9685, 0.9622], ["O", 0.386, 0.8793, 0.9785], ["O", 0.3079, 0.7797, 0.4983], ["O", 0.1343, 0.6013, 0.9742], ["Mg", 0.7613, 0.0319, 0.8435], ["O", 0.5809, 0.4148, 0.6735], ["Mg", 0.701, 0.8754, 0.9251], ["O", 0.7397, 0.8397, 0.7079], ["O", 0.2535, 0.0442, 0.9432], ["O", 0.1272, 0.6002, 0.8271], ["O", 0.4005, 0.6427, 0.8018], ["O", 0.9395, 0.3492, 0.7349], ["Mg", 0.1027, 0.3374, 0.624], ["O", 0.3674, 0.577, 0.7242], ["O", 0.0021, 0.201, 0.6366], ["O", 0.6654, 0.275, 0.745], ["Mg", 0.8199, 0.5125, 0.8358], ["O", 0.3795, 0.9333, 0.8458], ["O", 0.7709, 0.7712, 0.5118], ["O", 0.5402, 0.6706, 0.5499], ["O", 0.2719, 0.3048, 0.6008], ["O", 0.0047, 0.453, 0.4964], ["O", 0.6863, 0.5229, 0.9665], ["O", 0.2691, 0.4087, 0.9476], ["O", 0.0573, 0.1435, 0.4678], ["Mg", 0.1006, 0.4598, 0.8601], ["O", 0.2252, 0.0498, 0.686], ["O", 0.6175, 0.9811, 0.8846], ["Zr", 0.5423, 0.2344, 0.8013], ["Mg", 0.6664, 0.9761, 0.7545], ["Zr", 0.5354, 0.5513, 0.8326], ["Mg", 0.1471, 0.1697, 0.9236], ["Mg", 0.7967, 0.9408, 0.5391], ["O", 0.9591, 0.207, 0.5489], ["O", 0.647, 0.617, 0.6303], ["Zr", 0.5791, 0.0483, 0.5861], ["O", 0.2728, 0.5574, 0.5492], ["O", 0.8898, 0.6505, 0.736], ["O", 0.8538, 0.7349, 0.6141], ["O", 0.1713, 0.075, 0.8064], ["O", 0.7255, 0.0939, 0.5561], ["Zr", 0.6656, 0.1803, 0.6837], ["O", 0.0225, 0.1369, 0.8838], ["Mg", 0.9488, 0.5821, 0.6033], ["O", 0.1303, 0.6351, 0.4725], ["O", 0.0681, 0.3106, 0.8258], ["O", 0.2757, 0.2076, 0.8796], ["O", 0.5087, 0.9692, 0.5178], ["Mg", 0.6033, 0.3029, 0.5333], ["Zr", 0.1623, 0.8903, 0.7111], ["Mg", 0.4473, 0.5274, 0.5494], ["O", 0.8807, 0.9442, 0.8787], ["O", 0.2798, 0.421, 0.8459], ["O", 0.2178, 0.7694, 0.7688], ["O", 0.5659, 0.7223, 0.8612], ["O", 0.7799, 0.7281, 0.9063], ["O", 0.5162, 0.4131, 0.7914], ["O", 0.9221, 0.9733, 0.494], ["Mg", 0.7816, 0.6785, 0.6717], ["O", 0.3321, 0.9342, 0.7423], ["O", 0.4782, 0.9648, 0.6295], ["Mg", 0.2363, 0.9109, 0.8098], ["O", 0.6271, 0.0798, 0.8039], ["Mg", 0.2143, 0.6068, 0.6476], ["O", 0.6604, 0.873, 0.5803], ["Mg", 0.4512, 0.8127, 0.5364], ["Zr", 0.0572, 0.0371, 0.5367], ["Zr", 0.3766, 0.101, 0.7172], ["O", 0.1071, 0.578, 0.7462], ["Mg", 0.1557, 0.4421, 0.5341], ["O", 0.2304, 0.2993, 0.5095], ["Mg", 0.3461, 0.0489, 0.8897], ["Zr", 0.6433, 0.6176, 0.917], ["O", 0.7607, 0.307, 0.5785], ["O", 0.8915, 0.1228, 0.811], ["Mg", 0.6174, 0.1652, 0.9098], ["O", 0.0882, 0.8631, 0.5488], ["O", 0.3696, 0.2661, 0.6879], ["O", 0.3684, 0.5041, 0.6453], ["O", 0.0172, 0.1721, 0.9646]]}, "definitions": "The barrier for holes is the channel's valence edge less the insulator's, and that for electrons is the insulator's conduction edge less the channel's. By our own rule, the glass's valence edge passes over one filled level for every 20 anions, which in oxides usually puts it 0.2 to 0.7 eV under the highest, and with nitrogen can put it further. Its conduction edge passes over up to as many empty levels that are spread over fewer than ten atoms.", "run_times": ["r²SCAN and HSE06 on the channel's crystal in our DFT code (8 atoms): 44 s on 16 vCPUs (Intel Xeon).", "melt, quench and vibrations of the glass with PET-MAD, 6 runs (110 atoms): 1,913 to 2,056 s each on 4 vCPUs (AMD EPYC).", "r²SCAN relaxation of the glass in our DFT code, 6 runs (110 atoms): 125 to 583 s each on 16 vCPUs (AMD EPYC).", "levels of the glass in our DFT code, once with HSE06 and twice with dielectric-dependent PBE0, 6 runs (110 atoms): 225 to 669 s each on 16 vCPUs (AMD EPYC).", "melt and quench of the insulator on the channel with PET-MAD, 10 runs (239 atoms): 632 to 1,253 s each on 16 vCPUs (AMD EPYC, Intel Xeon).", "r²SCAN relaxation of the stack in our DFT code, 10 runs (239 atoms): 244 to 863 s each on 16 vCPUs (AMD EPYC, Intel Xeon)."]}